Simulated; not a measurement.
{"material": "ZnO with Cd on 25% of the cation sites, as a (0001) film at -1% biaxial strain", "wanted": "its permittivity, stiffness and piezoelectric constants", "series": ["ZnO with 12 X on cation sites, in a cell of 48 formula units, as a film at -1% strain: the element X changes", "ZnO with n Cd on cation sites, in a cell of 48 formula units, as a film at -1% strain: the number n changes", "ZnO with 12 Cd on cation sites, in a cell of 48 formula units, as a film: the strain changes"], "method": "Plane-wave PAW DFT in our DFT code, at 0 K, in a neutral periodic cell of 48 formula units, Zn36Cd12O48, with a smooth cutoff centred at 570 eV (510 in HSE06). Structures were searched with the learned potential PET-MAD, and relaxed on the forces of r²SCAN+rVV10. The cations are in one fixed quasi-random arrangement. The film is a bulk cell with no surfaces, whose plane is held at this strain from the same composition's stress-free wurtzite phase (positive is tensile). Its height is free. Values in r²SCAN, PBEsol and LDA are each relaxed again in that functional, on its own lattice. Gaps are between the last filled and the first empty level on four k-points that include Γ, after a search for lower electronic states, and HSE06's are on the r²SCAN+rVV10 structures. Optical permittivities and Born charges are by perturbation theory, on k-points that our DFT code refines. The ions' harmonic response, the stiffness and the Berry phases are by finite differences on a shifted 2×2×2 k-mesh.", "definitions": "Permittivities are relative and at fixed strain, stiffnesses are at fixed field, and piezoelectric constants are the proper ones. All are those of one domain, with no part from moving walls, hopping defects or a change of phase. Axis 3 is c, from a cation to the anion that it bonds along c, and the tensors are averaged about it. d33f = e33/C33 and e31f = e31 − e33·C13/C33 are a clamped film's, kt² = e33²/(e33² + ε₀·ε33·C33), and the sound speed is the longitudinal one at open circuit. Stiffnesses are the slopes of the stress in the strained state, and C13 is that of σ3. The effective polar frequency is that at which one vibration with all the Born charges' strength would give the ions' part of the permittivity. The shifts are means along axis 3, for a field or a strain along it, and linearity is tested only there. Coordinations are Hoppe's effective ones.", "known_errors": ["Mean errors of r²SCAN+rVV10 against measurements at room temperature, with marks that were set beforehand: undoped wurtzites' stiffness, 5% on 15 values (mark 10%); undoped wurtzites' piezoelectric constants, 17% on 6 values (mark 20%); undoped wurtzites' static permittivity, 8% on 5 values (mark 15%); d33 in wurtzite alloys other than AlScN, 57% on 4 values (mark 30%), which misses; their gain in d33, 37% on 6 changes with doping (mark 50%); wurtzites' optical permittivity, 12% on 11 values (mark 10%) and 37% on 5 changes with doping (mark 50%), which misses.", "For ZnO and its alloys alone, the sizes were off by these amounts: static permittivity +12 to +18% (2 values); constants e +9 to +43% (3 values); constants d +71 to +122% (2 values); stiffness −19 to +14% (5 values); optical permittivity +13 to +20% (7 values).", "Most alloys' measured values are films' or resonators', and laboratories differ by up to about half, so that error may not all be the method's. Strained films, GaN's piezoelectric constants and hosts other than AlN, GaN and ZnO weren't checked against measurements.", "Against denser k-meshes, in three alloys, the semilocal permittivities, stiffnesses and e33 moved by 0.2% at most, and the shears' e by under 2%.", "In 8 polar cells VASP, along our DFT code's patterns of shifts, differed on average by 12.6% in the ions' part of ε33, 1.2% in e33 and 0.3% in C33.", "In 12 nitride alloys, the standard deviation between two or three quasi-random arrangements was 0 to 8% in e33, 1 to 12% in d33f and 0 to 5% in ε33."], "doubts": ["Some of these results are doubtful; see the notes after them."], "phases": {"wurtzite": {"static_permittivity_33": {"r²SCAN+rVV10": 10.36, "r²SCAN": 10.45, "LDA": 11.67}, "static_permittivity_11": {"r²SCAN+rVV10": 9.59, "r²SCAN": 9.61, "LDA": 11.24}, "optical_permittivity_33": {"r²SCAN+rVV10": 5.12, "r²SCAN": 5.03, "LDA": 6.41}, "optical_permittivity_11": {"r²SCAN+rVV10": 5.05, "r²SCAN": 4.95, "LDA": 6.59}, "e33_C_per_m2": {"r²SCAN+rVV10": 1.32, "r²SCAN": 1.25, "LDA": 1.31}, "e31_C_per_m2": {"r²SCAN+rVV10": -0.75, "r²SCAN": -0.72, "LDA": -0.78}, "e15_C_per_m2": {"r²SCAN+rVV10": -0.59, "r²SCAN": -0.56, "LDA": -0.6}, "d33f_pm_per_V": {"r²SCAN+rVV10": 6.45, "r²SCAN": 6.17, "LDA": 5.96}, "e31f_C_per_m2": {"r²SCAN+rVV10": -1.5, "r²SCAN": -1.41, "LDA": -1.51}, "thickness_coupling_kt2_percent": {"r²SCAN+rVV10": 8.5, "r²SCAN": 7.7, "LDA": 7.0}, "C33_GPa": {"r²SCAN+rVV10": 204, "r²SCAN": 202, "LDA": 220}, "C11_GPa": {"r²SCAN+rVV10": 186, "r²SCAN": 186, "LDA": 195}, "C12_GPa": {"r²SCAN+rVV10": 128, "r²SCAN": 123, "LDA": 133}, "C13_GPa": {"r²SCAN+rVV10": 117, "r²SCAN": 112, "LDA": 123}, "C44_GPa": {"r²SCAN+rVV10": 28, "r²SCAN": 29, "LDA": 29}, "sound_speed_along_c_km_per_s": {"r²SCAN+rVV10": 6.01, "r²SCAN": 5.99, "LDA": 6.1}, "gap_eV": {"r²SCAN+rVV10": 0.74, "r²SCAN": 0.79, "PBEsol": 0.29, "LDA": 0.34, "HSE06": 1.99}, "lattice_constants_A": {"r²SCAN+rVV10": [3.286, 5.367], "r²SCAN": [3.297, 5.383], "PBEsol": [3.287, 5.385], "LDA": [3.245, 5.323]}, "no_value": {"PBEsol": "Its gap is under 0.3 eV, so no response was calculated."}, "what_explains_them_in_r²SCAN+rVV10": {"c_over_a": 1.633, "mean_u": 0.3763, "least_and_most_buckling_of_a_column_A": [0.48, 0.74], "volume_per_cation_site_A3": 25.1, "density_g_per_cm3": 6.163, "by_element": {"Zn": {"coordination": 4.0, "bond_A": 1.967, "bader_charge_e": 1.29, "born_charge_11_33_e": [2.13, 2.18], "shift_against_O_pm_per_MV_per_cm": 0.3, "shift_against_O_pm_per_percent_of_strain": 1.15}, "Cd": {"coordination": 4.0, "bond_A": 2.171, "bader_charge_e": 1.21, "born_charge_11_33_e": [2.22, 2.3], "shift_against_O_pm_per_MV_per_cm": 0.4, "shift_against_O_pm_per_percent_of_strain": 2.18}, "O": {"coordination": 3.8, "bond_A": 1.998, "bader_charge_e": -1.27, "born_charge_11_33_e": [-2.15, -2.21]}}, "mean_stress_in_the_plane_GPa": -1.8, "effective_polar_frequency_11_33_per_cm": [390, 374], "ions'_part_of_the_permittivity_33": {"linear": 5.23, "between fields of ±1 MV/cm": 5.23}, "with_the_ions_clamped": {"e33_C_per_m2": -0.69, "C33_GPa": 296}, "ions'_part_of_e33_C_per_m2": {"linear": 2.01, "between strains of ±0.5%": 2.01}}}}, "changes": {"from": "ZnO with Cd on 25% of the cation sites, as a (0001) film at 0% biaxial strain", "the wurtzite phase's static permittivity along c": {"r²SCAN+rVV10": -0.21, "r²SCAN": -0.22, "LDA": -0.13, "methods_agree_on_the_sign": "yes"}, "the wurtzite phase's e33, in C/m²": {"r²SCAN+rVV10": -0.14, "r²SCAN": -0.14, "LDA": -0.13, "methods_agree_on_the_sign": "yes"}, "the wurtzite phase's d33 with its plane clamped, in pm/V": {"r²SCAN+rVV10": -1.44, "r²SCAN": -1.39, "LDA": -1.23, "methods_agree_on_the_sign": "yes"}, "the wurtzite phase's thickness coupling kt², in %": {"r²SCAN+rVV10": -2.4, "r²SCAN": -2.3, "LDA": -2.0, "methods_agree_on_the_sign": "yes"}, "the wurtzite phase's C33, in GPa": {"r²SCAN+rVV10": 20, "r²SCAN": 18, "LDA": 20, "methods_agree_on_the_sign": "yes"}}, "r²SCAN+rVV10_structure_of_the_wurtzite_phase": {"cell_A": [[9.859, 0.0, 0.0], [0.0, 11.384, 0.0], [0.0, 0.0, 10.733]], "fractional_positions": {"Zn": "0.9977 0.0056 0.9978; 0.1576 0.2525 0.0040; 0.9978 0.1638 0.2494; 0.1608 0.4136 0.2449; 0.9922 0.0036 0.5004; 0.1530 0.2538 0.4978; 0.9943 0.1671 0.7513; 0.1547 0.4137 0.7560; 0.9972 0.4975 0.9959; 0.9997 0.6688 0.2543; 0.1580 0.9228 0.2552; 0.9955 0.5011 0.5052; 0.1559 0.7530 0.4992; 0.9916 0.6640 0.7434; 0.1564 0.9185 0.7441; 0.3260 0.1751 0.2574; 0.5039 0.4119 0.2525; 0.5082 0.2489 0.4905; 0.3291 0.4937 0.0052; 0.5052 0.7451 0.9930; 0.5039 0.9230 0.2562; 0.5078 0.7512 0.5057; 0.5075 0.9152 0.7433; 0.8362 0.2503 0.9955; 0.6733 0.1623 0.2592; 0.6756 0.9977 0.5004; 0.8349 0.2488 0.5047; 0.6750 0.1613 0.7404; 0.8375 0.4149 0.7514; 0.6713 0.5040 0.9949; 0.8371 0.7491 0.9956; 0.8415 0.9179 0.2519; 0.6738 0.5017 0.5068; 0.8353 0.7514 0.5013; 0.6771 0.6704 0.7516; 0.8391 0.9160 0.7455", "Cd": "0.1538 0.7499 0.9992; 0.3334 0.9956 0.0122; 0.5088 0.2520 0.0116; 0.3332 0.0008 0.4906; 0.3270 0.1652 0.7456; 0.5060 0.4133 0.7473; 0.3365 0.6667 0.2488; 0.3283 0.4950 0.4919; 0.3295 0.6720 0.7497; 0.6738 0.9947 0.0014; 0.8384 0.4135 0.2511; 0.6700 0.6722 0.2490", "O": "0.9997 0.0032 0.1827; 0.1603 0.2483 0.1889; 0.9944 0.1654 0.4338; 0.1431 0.4126 0.4269; 0.9964 0.0066 0.6836; 0.1462 0.2562 0.6809; 0.9994 0.1688 0.9355; 0.1632 0.4157 0.9410; 0.0126 0.5111 0.1788; 0.1550 0.7611 0.2006; 0.9955 0.6632 0.4384; 0.1459 0.9144 0.4370; 0.9980 0.4998 0.6884; 0.1455 0.7563 0.6832; 0.9833 0.6538 0.9252; 0.1532 0.9261 0.9257; 0.3311 0.0051 0.2181; 0.5033 0.2427 0.2139; 0.3279 0.1880 0.4416; 0.5195 0.4147 0.4366; 0.3329 0.9807 0.6931; 0.5146 0.2370 0.6727; 0.3213 0.1760 0.9474; 0.5010 0.4309 0.9473; 0.3338 0.4822 0.1917; 0.5009 0.7711 0.1739; 0.3328 0.6842 0.4541; 0.5189 0.9107 0.4377; 0.3153 0.4897 0.6930; 0.5173 0.7513 0.6875; 0.3405 0.6581 0.9547; 0.5002 0.9041 0.9250; 0.6724 0.9990 0.2034; 0.8321 0.2346 0.1791; 0.6743 0.1626 0.4424; 0.8337 0.4138 0.4527; 0.6732 0.9964 0.6856; 0.8347 0.2523 0.6881; 0.6807 0.1701 0.9224; 0.8326 0.4146 0.9381; 0.6561 0.4944 0.1774; 0.8502 0.7594 0.1789; 0.6704 0.6654 0.4507; 0.8361 0.9135 0.4361; 0.6853 0.5088 0.6893; 0.8350 0.7541 0.6841; 0.6724 0.6680 0.9372; 0.8519 0.9082 0.9279"}}, "notes_on_the_results": {"doubts": ["In LDA the wurtzite phase's gap is under 0.6 eV, where a functional's error in the gap can weigh heavily on the responses."]}, "run_times": ["one phase's search with PET-MAD, and its r²SCAN+rVV10 relaxations in our DFT code, 2 runs (96 atoms): 112 to 155 s each on 4 vCPUs (AMD EPYC).", "one phase's r²SCAN+rVV10 relaxations in our DFT code as a clamped film, with starts and steps from PET-MAD (96 atoms): 208 s on 8 vCPUs (Intel Xeon).", "r²SCAN+rVV10 relaxations and responses to fields and strains, for 1 phase, in our DFT code (96 atoms): 118 s on one H100.", "the phases relaxed again in r²SCAN, in our DFT code, with steps from PET-MAD (96 atoms): 57 s on 8 vCPUs (AMD EPYC).", "r²SCAN relaxations and responses to fields and strains, for 1 phase, in our DFT code (96 atoms): 77 s on one H100.", "the phases relaxed again in PBEsol, in our DFT code, with steps from PET-MAD (96 atoms): 103 s on 8 vCPUs (AMD EPYC).", "PBEsol relaxations and responses to fields and strains, for 1 phase, in our DFT code (96 atoms): 9 s on one H100.", "the phases relaxed again in LDA, in our DFT code, with steps from PET-MAD (96 atoms): 80 s on 8 vCPUs (AMD EPYC).", "LDA relaxations and responses to fields and strains, for 1 phase, in our DFT code (96 atoms): 68 s on one H100.", "HSE06 single points in our DFT code, with a search for lower electronic states (96 atoms): 30 s on one H100."]}